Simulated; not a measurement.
{"formula": "Ni3B7O13I", "space_group": "F-43c", "property": "orbital make-up of the electronic states", "method": {"name": "r²SCAN+U (U = 2.4 eV on Ni), with Löwdin's projections of the states", "program": "our DFT code", "known_error": "In our tests on eleven compounds of Cr to Ni, VASP's U, which acts on other orbitals than our DFT code's, gave the d states 1 to 9 points more of the valence edge, in one made the lowest empty state another band's, and moved the d states' centre up by up to 0.4 eV and the anion's p down by up to 0.6 in the five where those were compared, while another choice of orbitals often changes a share by 10 to 60% of itself."}, "notes": ["Our DFT code projects the states on free atoms' orbitals, made orthogonal by Löwdin's method, and our own script averages over energy, so counts and shares are approximate.", "A shell's centre is the mean energy of the middle 80% of its filled states, over all its element's atoms, and its marks are the means around their 10% and 90% points. Its count includes its share of the bonds, so a formally empty shell has one too.", "What a shell has below the lowest energy that is counted, as in the 2s bands of N, O and F, is left out, so its count can be short.", "Energies are from the valence-band top, and states are counted down to −12 eV. A shell may have gaps between its marks, so its centre is a mean and needn't be a level. Weight in a distant band can pull a mark far out, and the centre too.", "The U lowers the filled states of the shell that it acts on and raises the empty ones, so these figures depend on its size.", "The shares of the highest filled and the lowest empty state are means over any states that are degenerate with them. Those within 0.3 eV can differ, since a flatter band nearby can outweigh that state.", "The rest of the states lies in shells that aren't named, such as most elements' outer s, or in no orbital, as between the atoms. Most metals' empty p shells aren't projected on, so their neighbours' counts and shares take in part of that weight.", "These states are calculated without spin–orbit coupling, which would split I 5p.", "The remaining notes are on the crystal's structure and ground state.", "In our tests on oxides of divalent Mn or Ni, the gap in r²SCAN with a U was mostly too narrow, by up to 1.8 eV.", "With spin–orbit coupling a gap in r²SCAN+U is usually too narrow, so it needn't be nearer the real one than the gap without.", "r²SCAN+U can choose the wrong magnetic order, or give one to a crystal that really has none."], "caution": "The crystal's structure or ground state is in some doubt; see the notes after the results.", "values": {"filled_shells": {"Ni 3d": {"electrons_per_atom": 8.2, "centre_eV": -2.67, "lower_mark_eV": -4.9, "upper_mark_eV": -0.9}, "B 2p": {"electrons_per_atom": 1.1, "centre_eV": -5.79, "lower_mark_eV": -7.9, "upper_mark_eV": -2.5}, "O 2p": {"electrons_per_atom": 5.0, "centre_eV": -3.62, "lower_mark_eV": -7.7, "upper_mark_eV": -0.5}, "I 5p": {"electrons_per_atom": 5.4, "centre_eV": -1.02, "lower_mark_eV": -3.4, "upper_mark_eV": -0.1}}, "shares_within_0.3_eV_of_the_valence_band_top_percent": {"O 2p": 58, "I 5p": 28, "Ni 3d": 12, "B 2p": 1, "the rest": 2}, "shares_within_0.3_eV_of_the_conduction_band_bottom_percent": {"Ni 3d": 82, "I 5p": 9, "O 2p": 2, "the rest": 8}, "shares_of_the_highest_filled_state_percent": {"I 5p": 48, "O 2p": 43, "Ni 3d": 8, "the rest": 1}, "shares_of_the_lowest_empty_state_percent": {"Ni 3d": 81, "I 5p": 9, "O 2p": 1, "the rest": 8}}, "structure": {"cell": {"a": 12.051}, "sites": [["Ni", "24c", 0, 0.25, 0.25], ["B", "24d", 0.25, 0, 0], ["B", "32e", 0.0801, 0.0801, 0.0801], ["O", "8a", 0, 0, 0], ["O", "96h", 0.0183, 0.0977, 0.1799], ["I", "8b", 0.25, 0.25, 0.25]], "relaxed_in": "r²SCAN+U (U = 2.4 eV on Ni)", "starting_structure": "a calculated one from the Materials Project"}, "ground_state": {"method": "r²SCAN+U", "program": "our DFT code", "energy_above_hull_meV_per_atom": 0, "magnetic_order": "antiferromagnetic"}, "notes_on_the_results": {"notes": ["The remaining notes are on the crystal's structure and ground state.", "The electrons with a U may settle in several states, and this is the lowest that a search found in this cell.", "The ground state's band edges weren't searched for again with spin–orbit coupling, so its gap with that may be too wide."]}, "run_times": {"this_property": ["Our DFT code, r²SCAN+U single point with density of states (48 atoms, 4×4×4 k-mesh, 8×8×8 k-mesh for the density of states, spin-polarised): 5.4 min on 16 vCPUs (AMD EPYC)."]}}